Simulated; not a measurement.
{"formula": "LiCeO2", "space_group": "P2_1/c", "property": "electric field gradients and quadrupole couplings", "method": {"name": "r²SCAN+U (U = 1 eV on Ce)", "program": "dft", "known_error": "In our tests on 74 crystals, none a known magnet or with a U, 83 quadrupole couplings lay typically 10% from the measured ones, but small ones can be far off, and in four salts with nearly degenerate d orbitals Fe's Mössbauer splittings were mostly 1.6 to 3 times too large."}, "notes": ["The gradients are for atoms at rest. Vzz is the tensor's principal value of largest size. A coupling is the size of eQVzz/h, for the isotope's tabulated quadrupole moment Q (Stone, IAEA, INDC(NDS)-0833, 2021). A site's number counts its element's sites in the structure's order.", "Spin–orbit coupling is left out, which can move the gradients at and beside Ce. In our tests it moved some heavy elements' by next to nothing, and Bi's in Bi₂Se₃ by over half.", "The gradients are those of the magnetic state, whose order, uneven filling of the orbitals or slight distortion can give a site a gradient or an asymmetry that the structure's symmetry forbids. Where it makes a site's atoms differ, the largest is given. An NQR line leaves out the hyperfine field of that order, which would split it.", "The remaining notes are on the crystal's structure and ground state.", "In our tests on UO₂, CeO₂ and CeF₃, the gap in r²SCAN+U was about 1 to 3 eV too narrow (against the measured gaps in Chen and Kaltsoyannis, J. Phys. Chem. C 126, 11426, 2022; Lukens et al., Chemical Science, 2023; and Itoh et al., Journal of Luminescence, 2009).", "r²SCAN+U can choose the wrong magnetic order, or give one to a crystal that really has none."], "caution": "Some of these results are doubtful; see the notes after them.", "values": {"sites": {"Li": {"Vzz_1e21_V_per_m2": -0.106, "asymmetry": 0.89, "Vzz_axis": "towards a neighbouring O", "isotope": "7Li", "quadrupole_coupling_size_MHz": 0.103, "highest_NQR_line_MHz": 0.058}, "Ce": {"Vzz_1e21_V_per_m2": null}, "O1": {"Vzz_1e21_V_per_m2": 1.68, "asymmetry": 0.39, "isotope": "17O", "quadrupole_coupling_size_MHz": 1.04, "highest_NQR_line_MHz": 0.304}, "O2": {"Vzz_1e21_V_per_m2": -1.11, "asymmetry": 0.59, "isotope": "17O", "quadrupole_coupling_size_MHz": 0.689, "highest_NQR_line_MHz": 0.195}}}, "structure": {"cell": {"a": 5.815, "b": 6.126, "c": 5.837, "beta": 102.11}, "sites": [["Li", "4e", 0.1671, 0.1404, 0.1897], ["Ce", "4e", 0.2969, 0.5714, 0.1942], ["O", "4e", 0.0725, 0.6316, 0.7996], ["O", "4e", 0.4095, 0.2409, 0.9853]], "relaxed_in": "r²SCAN+U (U = 1 eV on Ce)", "starting_structure": "a calculated one from the Materials Project"}, "ground_state": {"method": "r²SCAN+U", "program": "dft", "energy_above_hull_meV_per_atom": 12, "magnetic_order": "ferromagnetic", "kind_of_order_is_decided_in_this_method": false}, "notes_on_the_results": {"notes": ["In 10²¹ V/m², Vzz comes out as −5.8 (asymmetry 0.87) at Ce. That isn't given as a value, since the f shell may be partly filled, and this calculation can't be relied on for which of its orbitals are filled.", "Where the asymmetry is near 1, Vzz's sign and axis say little.", "The remaining notes are on the crystal's structure and ground state.", "The magnetic order is undecided, since the lowest states are too close to rank with confidence.", "The gap depends on the order: in r²SCAN+U and on the same k-points, another state, with opposed spins and no net moment, has a gap that is 0.12 eV wider.", "The electrons with a U may settle in several states, and this is the lowest that a search found in this cell."]}, "run_times": {"this_property": ["r²SCAN+U single point with electric field gradients (16 atoms, 200 k-points, spin-polarised): 41 s on 16 vCPUs (AMD EPYC)."]}}